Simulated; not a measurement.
{"formula": "MnGa2TeS3", "space_group": "P1", "property": "electric field gradients and quadrupole couplings", "method": {"name": "r²SCAN", "program": "dft", "known_error": "In our tests on 74 crystals, none a known magnet or with a U, 83 quadrupole couplings lay typically 10% from the measured ones, but small ones can be far off, and in four salts with nearly degenerate d orbitals Fe's Mössbauer splittings were mostly 1.6 to 3 times too large."}, "notes": ["The gradients are for atoms at rest. Vzz is the tensor's principal value of largest size. A coupling is the size of eQVzz/h, for the isotope's tabulated quadrupole moment Q (Stone, IAEA, INDC(NDS)-0833, 2021). A site's number counts its element's sites in the structure's order.", "Spin–orbit coupling is left out, which can move the gradients at and beside Te. In our tests it moved some heavy elements' by next to nothing, and Bi's in Bi₂Se₃ by over half.", "The gradients are those of the magnetic state, whose order, uneven filling of the orbitals or slight distortion can give a site a gradient or an asymmetry that the structure's symmetry forbids. Where it makes a site's atoms differ, the largest is given. An NQR line leaves out the hyperfine field of that order, which would split it.", "The remaining notes are on the crystal's structure and ground state.", "r²SCAN can choose the wrong magnetic order, or give one to a crystal that really has none."], "caution": "Some of these results are doubtful; see the notes after them.", "values": {"sites": {"Mn": {"Vzz_1e21_V_per_m2": 2.73, "asymmetry": 0.98, "isotope": "55Mn", "quadrupole_coupling_size_MHz": 21.8, "highest_NQR_line_MHz": 5.78}, "Ga1": {"Vzz_1e21_V_per_m2": -0.63, "asymmetry": 0.11, "Vzz_axis": "towards a neighbouring S", "isotope": "69Ga", "quadrupole_coupling_size_MHz": 2.59, "highest_NQR_line_MHz": 1.3}, "Ga2": {"Vzz_1e21_V_per_m2": -0.87, "asymmetry": 0.36, "Vzz_axis": "at 51° to its shortest bond (to S)", "isotope": "69Ga", "quadrupole_coupling_size_MHz": 3.61, "highest_NQR_line_MHz": 1.85}, "Te": {"Vzz_1e21_V_per_m2": -33.4, "asymmetry": 0.67}, "S1": {"Vzz_1e21_V_per_m2": -9.81, "asymmetry": 0.75, "isotope": "33S", "quadrupole_coupling_size_MHz": 16.5, "highest_NQR_line_MHz": 8.97}, "S2": {"Vzz_1e21_V_per_m2": -10.8, "asymmetry": 0.65, "isotope": "33S", "quadrupole_coupling_size_MHz": 18.1, "highest_NQR_line_MHz": 9.69}, "S3": {"Vzz_1e21_V_per_m2": -9.96, "asymmetry": 0.7, "isotope": "33S", "quadrupole_coupling_size_MHz": 16.7, "highest_NQR_line_MHz": 9.02}}}, "structure": {"cell": {"a": 5.557, "b": 5.757, "c": 6.502, "alpha": 113.34, "beta": 113.66, "gamma": 91.7}, "sites": [["Mn", "1a", 0, 0, 0], ["Ga", "1a", 0.2016, 0.734, 0.4651], ["Ga", "1a", 0.4599, 0.5117, 0.9772], ["Te", "1a", 0.5934, 0.1371, 0.6883], ["S", "1a", 0.1025, 0.6267, 0.7305], ["S", "1a", 0.3428, 0.4016, 0.2333], ["S", "1a", 0.8368, 0.8504, 0.23]], "relaxed_in": "r²SCAN", "starting_structure": "a calculated one from the Open Quantum Materials Database"}, "ground_state": {"method": "r²SCAN", "program": "dft", "energy_above_hull_meV_per_atom": 34, "magnetic_order": "antiferromagnetic"}, "notes_on_the_results": {"notes": ["By Löwdin's projections, Ga1's p orbital along the axis of Vzz holds 0.58 electrons, and the two across it 0.59 each on average; Ga2's p orbital along the axis of Vzz holds 0.61 electrons, and the two across it 0.56 each on average. These counts move charge from anions to cations, so they compare only between sites with like neighbours, and to about 0.03 electron. In our tests an imbalance of under 0.2 electron followed the gradient poorly.", "Where the asymmetry is near 1, Vzz's sign and axis say little.", "The remaining notes are on the crystal's structure and ground state.", "Without a U, the gap in r²SCAN of a compound with moments on an open d shell can be several times too narrow."]}, "run_times": {"this_property": ["r²SCAN single point with electric field gradients (14 atoms, 147 k-points, spin-polarised): 45 s on 16 vCPUs (AMD EPYC).", "r²SCAN single point (14 atoms, 147 k-points, spin-polarised): 62 s on 16 vCPUs (AMD EPYC).", "Together these used 29 vCPU-minutes."]}}